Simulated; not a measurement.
{"material": "amorphous SiO₂/largely crystalline HfO₂ with an oxide layer of 50% Bi and 50% Sc, at 3.6×10¹⁴ cations/cm²", "family": "thinner and thicker dipole layers between amorphous silica and largely crystalline hafnia", "design": {"dopant": "Sc", "codopant": "Bi", "share": 50, "cations": 4}, "added_cations_1e14_per_cm2": {"Bi": 1.81, "Sc": 1.81}, "method": "Learned potentials made this structure. NEP89 quenched the two films, and PET-MAD relaxed them, and then, with every mass set to 25 u, melted the middle of the stack at 5000 K, held it at 3200 K for 4.5 ps, cooled it to 1400 K in 9 ps and then to 100 K, and relaxed it. r²SCAN at 500 eV (PAW, Γ point, dipole correction) then relaxed it for up to 12 steps, towards 0.12 eV/Å. Atoms tagged 0 stayed where the potentials put them, and those tagged 2 moved as one body. The undoped stacks' and crystalline oxides' values were calculated beforehand in the DFT code, with the same PAW files. A threshold shift is the vacuum step of a blank, which is the same stack with a layer of HfO₂, less this stack's. The blank's layer has as many cations as this one. What HSE06 adds to the blank is taken from a blank with eight. No cell was tested for whether bonds still join the silica to the hafnia.", "check_against_measurements": "At this dose the method failed its check. With La, Al and Y, mean shifts from the blank were 0.165 V off, where predicting no shift gives 0.166, though the three came out in the measured order. From the stack with no layer, which wasn't the check's zero, they were 0.05 V off. The measured values were interpolated or scaled from other doses, and the other elements and quantities are unchecked at this one. No measured shift was compared for Bi. Measured with Sc alone, in other stacks: −0.05 V for a whole film of its oxide, with fixed charge taken out (Adachi et al., ECS Transactions 11(4), 157, 2007).", "limits": "There is no silicon channel, gate metal or fixed charge, and the layer was put at the interface by hand. The potentials have no explicit long-range electrostatics. PET-MAD's energies favour large dipoles more than r²SCAN's do, so it probably exaggerates differences between layers. The slab's free faces can set its gap. The melt's height is fixed by an assumed volume for each oxide, which the added thickness mostly repeats.", "note": "This is one small glass. Its step scatters from glass to glass by 0.6 to 1.2 V, depending on the layer, so only the mean of many is a prediction. A state's shares are as the DFT code divides it among the atoms, and another division would give other shares.", "zero_of_the_shifts": "The blank only adds HfO₂ to HfO₂, which should shift nothing, yet its vacuum step lies 0.21 ± 0.05 V from that of the stack with no layer, for an unknown cause. So the zero of these shifts is unsure by about that much, and those from the blank were mostly more negative than the measured ones.", "threshold_shift_of_all_cells_V": {"mean": -0.332, "standard_error": 0.062, "cells": 126, "mean_from_the_stack_with_no_layer": -0.119}, "r2SCAN": {"vacuum_step_hafnia_less_silica_eV": -2.122, "slab_gap_eV": 3.477, "highest_filled_state_shares": {"O": 0.89, "Si": 0.01, "Hf": 0.05, "Sc": 0.01, "Bi": 0.04}, "lowest_empty_state_shares": {"O": 0.43, "Si": 0.01, "Hf": 0.07, "Sc": 0.04, "Bi": 0.46}, "threshold_shift_V": 0.509, "largest_force_left_eV_per_angstrom": 0.073, "dopants": {"Bi": {"effective_coordination_number": 3.17, "oxygen_bond_angstrom": 2.188, "share_of_its_oxygens_on_Si": 0.43, "share_of_its_oxygens_on_Hf": 0.57}, "Sc": {"effective_coordination_number": 4.6, "oxygen_bond_angstrom": 2.065, "share_of_its_oxygens_on_Si": 0.4, "share_of_its_oxygens_on_Hf": 0.7}}, "Si_O_Si_bridges": 43, "oxygens_on_one_Si": 11, "O_O_bonds": 0}, "structure_from_the_learned_potentials": {"cell_angstrom": [10.5, 10.5, 28.0], "elements": "O O O O O O Si O O O O Si O Si O O O O O O Si Si O O O Si O O Si Si O O Si O O O Si Si O O O Si O Si O Si O O O O O Si Si Si O O Si Si O Si O Si O Si O O O Si O O O Si O Hf Hf O O Hf O Hf Hf O O Hf O O Hf O O O O O Hf Hf Hf O O O O O O Hf O Hf O O O Hf O Hf O Hf Hf Hf O O Hf O O O O O O Hf O O O O O O O O Hf O O O Hf Hf O O Hf Hf O O Sc O Bi Bi O O Sc O O O", "tags": "0111001010010010101010111001010000101100101101000110011100100100110111011222112211222222211111112221222212221112211111212111122211211221212221111111111111", "positions_angstrom": [[5.513, 0.102, 5.612], [9.434, 0.764, 9.892], [10.036, 5.723, 12.095], [6.431, 7.055, 10.219], [1.048, 9.253, 6.375], [4.401, 6.578, 8.5], [4.348, 3.226, 9.707], [0.268, 1.223, 5.57], [1.298, 2.113, 15.168], [9.171, 1.807, 7.557], [7.974, 6.078, 5.442], [4.838, 5.105, 15.572], [6.774, 4.021, 6.421], [9.333, 6.546, 8.184], [7.775, 7.216, 12.317], [2.059, 8.61, 8.689], [8.417, 8.91, 10.35], [5.366, 3.629, 8.502], [9.076, 6.56, 9.794], [2.837, 3.448, 9.062], [5.164, 7.639, 9.425], [8.251, 4.642, 6.221], [1.772, 6.223, 13.126], [5.163, 2.782, 13.018], [5.596, 0.669, 14.404], [6.03, 10.327, 8.626], [4.247, 4.987, 6.458], [6.675, 0.3, 10.032], [10.263, 1.562, 8.709], [2.443, 8.626, 10.265], [8.074, 7.434, 7.629], [4.642, 2.486, 6.203], [9.298, 1.867, 5.937], [9.106, 3.44, 5.499], [9.307, 9.78, 14.975], [2.879, 0.58, 6.111], [4.396, 1.645, 13.842], [1.035, 6.127, 11.703], [4.71, 0.629, 8.085], [7.489, 8.835, 5.516], [3.903, 4.646, 16.897], [4.408, 0.924, 6.495], [1.425, 7.57, 10.983], [2.937, 1.114, 11.296], [7.22, 0.104, 7.572], [2.965, 6.707, 14.071], [5.75, 8.758, 8.389], [9.016, 5.047, 7.61], [2.831, 7.26, 6.555], [1.795, 2.273, 11.211], [2.366, 10.169, 10.805], [1.318, 0.357, 6.491], [1.547, 7.996, 7.281], [1.563, 3.451, 10.092], [5.985, 3.968, 15.537], [1.55, 4.93, 10.722], [7.268, 7.373, 6.196], [4.265, 6.544, 6.878], [7.468, 3.707, 11.971], [5.257, 3.793, 6.89], [1.049, 0.831, 8.028], [5.871, 3.989, 12.213], [5.643, 7.14, 6.236], [7.098, 10.354, 5.96], [4.19, 1.736, 10.432], [4.03, 8.232, 10.426], [0.276, 7.023, 7.564], [8.194, 10.485, 10.627], [4.925, 4.185, 10.896], [0.239, 3.004, 9.291], [8.124, 0.929, 5.298], [7.973, 7.397, 10.71], [2.389, 1.716, 17.981], [0.534, 1.886, 22.271], [0.535, 7.141, 22.269], [5.787, 3.039, 22.692], [8.009, 5.387, 16.818], [6.186, 2.062, 16.036], [9.288, 8.291, 22.694], [9.285, 9.726, 21.165], [0.591, 0.558, 18.471], [6.864, 10.368, 16.728], [2.279, 8.288, 22.695], [7.534, 7.142, 22.274], [7.534, 0.637, 20.684], [4.034, 0.637, 20.682], [2.285, 4.475, 21.172], [5.785, 8.29, 22.702], [9.285, 5.848, 22.642], [5.873, 4.75, 19.055], [5.807, 9.966, 19.084], [2.352, 4.617, 19.124], [5.913, 8.493, 16.708], [7.55, 10.378, 14.105], [2.339, 3.029, 16.466], [9.332, 4.964, 18.972], [7.538, 3.363, 20.878], [4.035, 5.888, 20.687], [0.538, 5.88, 20.69], [7.64, 2.444, 17.578], [0.536, 3.354, 20.88], [4.034, 7.139, 22.274], [5.782, 0.599, 22.639], [2.283, 9.724, 21.164], [5.456, 6.626, 15.643], [0.534, 8.604, 20.871], [2.287, 5.846, 22.644], [5.786, 4.479, 21.168], [3.339, 0.921, 12.872], [4.011, 0.385, 18.514], [2.348, 7.542, 15.346], [5.784, 9.727, 21.17], [9.288, 4.477, 21.171], [7.348, 6.077, 18.521], [7.974, 1.565, 15.004], [9.223, 10.263, 18.963], [0.768, 5.777, 18.522], [0.21, 7.416, 17.385], [2.282, 3.036, 22.7], [5.198, 1.731, 17.767], [4.035, 3.362, 20.883], [0.816, 10.058, 16.762], [0.764, 4.415, 17.044], [4.077, 5.714, 18.614], [10.138, 1.907, 17.365], [9.283, 0.596, 22.638], [4.035, 8.61, 20.885], [0.534, 0.63, 20.686], [5.526, 7.144, 18.252], [3.947, 2.241, 15.306], [7.533, 5.889, 20.69], [6.789, 8.571, 14.779], [7.438, 0.631, 18.489], [9.285, 3.038, 22.697], [5.783, 5.848, 22.642], [4.024, 9.394, 17.041], [7.535, 1.893, 22.267], [2.082, 8.506, 17.025], [7.534, 8.61, 20.883], [2.283, 0.594, 22.636], [4.034, 1.889, 22.268], [9.202, 3.774, 16.964], [2.218, 9.808, 19.015], [7.789, 7.921, 17.487], [10.105, 1.227, 15.444], [9.452, 3.582, 15.075], [9.188, 7.76, 15.874], [8.553, 4.941, 13.355], [3.574, 5.236, 14.542], [2.522, 7.028, 18.337], [5.95, 7.212, 13.46], [5.905, 5.302, 13.155], [8.08, 0.2, 12.23], [4.066, 7.612, 13.329]]}, "structure_after_r2SCAN": {"cell_angstrom": [10.5, 10.5, 28.0], "elements": "O O O O O O Si O O O O Si O Si O O O O O O Si Si O O O Si O O Si Si O O Si O O O Si Si O O O Si O Si O Si O O O O O Si Si Si O O Si Si O Si O Si O Si O O O Si O O O Si O Hf Hf O O Hf O Hf Hf O O Hf O O Hf O O O O O Hf Hf Hf O O O O O O Hf O Hf O O O Hf O Hf O Hf Hf Hf O O Hf O O O O O O Hf O O O O O O O O Hf O O O Hf Hf O O Hf Hf O O Sc O Bi Bi O O Sc O O O", "tags": "0111001010010010101010111001010000101100101101000110011100100100110111011222112211222222211111112221222212221112211111212111122211211221212221111111111111", "positions_angstrom": [[5.513, 0.102, 5.612], [9.467, 0.696, 9.83], [10.19, 5.992, 12.235], [6.43, 7.027, 10.21], [1.048, 9.253, 6.375], [4.401, 6.578, 8.5], [4.356, 3.31, 9.713], [0.268, 1.223, 5.57], [1.961, 2.428, 14.749], [9.171, 1.807, 7.557], [7.974, 6.078, 5.442], [5.36, 5.228, 15.132], [6.774, 4.021, 6.421], [9.333, 6.546, 8.184], [7.858, 7.174, 12.249], [2.059, 8.61, 8.689], [8.407, 8.856, 10.244], [5.366, 3.629, 8.502], [9.102, 6.5, 9.79], [2.837, 3.448, 9.062], [5.173, 7.639, 9.414], [8.251, 4.642, 6.221], [2.103, 6.117, 12.958], [5.534, 2.816, 12.823], [6.05, 0.744, 14.24], [6.03, 10.327, 8.626], [4.247, 4.987, 6.458], [6.688, 0.276, 10.034], [10.263, 1.562, 8.709], [2.497, 8.699, 10.247], [8.074, 7.434, 7.629], [4.642, 2.486, 6.203], [9.298, 1.867, 5.937], [9.106, 3.44, 5.499], [9.902, 10.107, 14.754], [2.879, 0.58, 6.111], [4.827, 1.684, 13.706], [1.164, 6.194, 11.67], [4.71, 0.629, 8.085], [7.489, 8.835, 5.516], [4.656, 4.66, 16.627], [4.408, 0.924, 6.495], [1.495, 7.663, 11.006], [3.087, 1.171, 11.31], [7.22, 0.104, 7.572], [3.188, 6.746, 13.936], [5.75, 8.758, 8.389], [9.016, 5.047, 7.61], [2.831, 7.26, 6.555], [1.921, 2.326, 11.282], [2.469, 10.244, 10.805], [1.318, 0.357, 6.491], [1.547, 7.996, 7.281], [1.585, 3.447, 10.117], [6.644, 4.19, 15.222], [1.47, 4.957, 10.66], [7.268, 7.373, 6.196], [4.265, 6.544, 6.878], [7.544, 4.175, 11.767], [5.257, 3.793, 6.89], [1.049, 0.831, 8.028], [5.961, 4.194, 12.116], [5.643, 7.14, 6.236], [7.098, 10.354, 5.96], [4.291, 1.82, 10.414], [4.068, 8.277, 10.406], [0.276, 7.023, 7.564], [8.227, 10.429, 10.531], [4.886, 4.34, 10.887], [0.246, 2.957, 9.374], [8.124, 0.929, 5.298], [7.988, 7.352, 10.641], [3.124, 1.962, 17.65], [1.262, 2.121, 21.908], [1.263, 7.376, 21.906], [6.515, 3.274, 22.329], [8.708, 5.669, 16.451], [6.784, 2.308, 15.731], [10.016, 8.525, 22.331], [10.014, 9.96, 20.802], [1.302, 0.826, 18.081], [7.578, 10.598, 16.368], [3.008, 8.523, 22.332], [8.262, 7.377, 21.911], [8.262, 0.871, 20.321], [4.762, 0.871, 20.319], [3.013, 4.71, 20.809], [6.513, 8.525, 22.338], [10.013, 6.083, 22.28], [6.628, 4.955, 18.705], [6.508, 10.114, 18.692], [3.057, 4.834, 18.768], [6.569, 8.743, 16.548], [8.039, 10.528, 14.031], [2.905, 3.347, 16.137], [10.035, 5.189, 18.635], [8.266, 3.598, 20.515], [4.763, 6.122, 20.324], [1.266, 6.114, 20.326], [8.413, 2.655, 17.199], [1.264, 3.588, 20.517], [4.762, 7.373, 21.91], [6.51, 0.833, 22.276], [3.012, 9.958, 20.801], [5.83, 6.791, 15.433], [1.263, 8.838, 20.508], [3.016, 6.081, 22.281], [6.514, 4.714, 20.805], [3.677, 0.959, 12.83], [4.69, 0.656, 18.172], [2.528, 7.696, 15.095], [6.512, 9.962, 20.807], [10.016, 4.712, 20.808], [8.073, 6.327, 18.191], [8.435, 1.873, 14.585], [9.935, 10.574, 18.59], [1.501, 6.06, 18.204], [0.863, 7.797, 17.335], [3.011, 3.27, 22.337], [6.052, 1.93, 17.592], [4.763, 3.596, 20.52], [1.5, 10.274, 16.439], [1.402, 4.793, 16.668], [4.819, 5.854, 18.217], [10.984, 2.263, 16.976], [10.012, 0.831, 22.275], [4.764, 8.845, 20.522], [1.262, 0.864, 20.323], [6.244, 7.344, 18.006], [4.544, 2.395, 15.161], [8.262, 6.124, 20.327], [7.267, 8.7, 14.611], [8.106, 0.885, 18.142], [10.013, 3.273, 22.334], [6.511, 6.083, 22.279], [4.682, 9.655, 16.699], [8.263, 2.127, 21.904], [2.769, 8.757, 16.738], [8.262, 8.845, 20.52], [3.011, 0.828, 22.273], [4.762, 2.123, 21.905], [9.882, 4.055, 16.695], [2.922, 10.039, 18.675], [8.491, 8.192, 17.234], [10.692, 1.691, 14.985], [10.057, 3.734, 14.791], [9.995, 8.123, 15.683], [8.689, 5.095, 13.343], [3.759, 5.326, 14.593], [3.286, 7.206, 17.922], [6.17, 7.424, 13.412], [5.841, 5.392, 13.265], [8.263, 0.167, 12.113], [4.279, 7.67, 13.204]]}, "run_times": ["melt and quench of 2 cells with the learned potential PET-MAD, 64 runs (154 atoms): 2,175 to 4,203 s each on 4 vCPUs (AMD EPYC, Intel Xeon).", "r²SCAN relaxation, 128 runs (154 atoms): 75 to 1,168 s each on 16 vCPUs (AMD EPYC, Intel Xeon).", "HSE06 single point, 4 runs (154 atoms): 345 to 671 s each on 16 vCPUs (AMD EPYC, Intel Xeon)."]}